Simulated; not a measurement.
{"formula": "MgNi2RhN", "space_group": "P4/mmm", "property": "magnetic ground state among collinear orders", "method": {"name": "r²SCAN", "program": "dft", "known_error": "On metals of V to Ni other than oxides and halides in our tests, it told rightly whether a magnet has a net moment or is an antiferromagnet in 82 of 96, made strong magnets' net moments 14% too large on average, and gave moments to 13 of 22 that have no magnetic order. Its competing phases and elements may have used any of our builds. Put on one zero, their energies agreed within 0.13 meV per atom in nine of ten, but about one magnetic run in fifty ended in another state."}, "values": {"magnetic_order": "none", "kind_of_order_is_decided_in_this_method": true, "net_moment_μB_per_formula_unit": 0.0}, "structure": {"cell": {"a": 3.765, "c": 4.086}, "sites": [["Mg", "1a", 0, 0, 0], ["Ni", "2e", 0, 0.5, 0.5], ["Rh", "1c", 0.5, 0.5, 0], ["N", "1d", 0.5, 0.5, 0.5]], "relaxed_in": "r²SCAN", "starting_structure": "a calculated one from the Alexandria database"}, "ground_state": {"method": "r²SCAN", "program": "dft", "energy_above_hull_meV_per_atom": 114}, "notes_on_the_results": {"notes": ["No lower state came from starting with parallel or opposed spins. The first, coarse run had moments, which died in the relaxation."]}}